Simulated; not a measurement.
{"formula": "Ni2ScTaO6", "space_group": "R3", "property": "band gap and magnetic moments under pressure", "method": {"name": "r²SCAN+U (U = 2.4 eV on Ni), from cells of slightly less and more volume with the shape and atoms relaxed, at 0 K", "program": "dft", "known_error": "In our tests of r²SCAN on nine mostly stiff crystals without moments, the gap's dE/d ln V was on average 1.0 eV from the measured one and its dE/dP 7 meV per GPa, though a soft crystal's error per GPa can be many times that, and those tests say nothing of a magnet's slopes."}, "notes": ["The slopes leave out spin–orbit coupling, which can change them.", "The remaining notes are on the crystal's structure and ground state.", "In our tests on oxides of divalent Mn or Ni, the gap in r²SCAN with a U was mostly too narrow, by up to 1.8 eV.", "r²SCAN+U can choose the wrong magnetic order, or give one to a crystal that really has none."], "caution": "Some of these results are doubtful; see the notes after them.", "structure": {"cell": {"a": 5.157, "c": 14.142}, "sites": [["Ni", "3a", 0, 0, 0], ["Ni", "3a", 0, 0, 0.4987], ["Sc", "3a", 0, 0, 0.7046], ["Ta", "3a", 0, 0, 0.2012], ["O", "9b", 0.0266, 0.3435, 0.2649], ["O", "9b", 0.0371, 0.6679, 0.769]], "relaxed_in": "r²SCAN+U (U = 2.4 eV on Ni)", "starting_structure": "a calculated one from the Alexandria database"}, "values": {"gap_slope_with_pressure_meV_per_GPa": -2.3, "gap_slope_with_log_volume_eV": 0.43, "least_direct_gap_slope_with_log_volume_eV": 0.19, "log_moment_slope_with_log_volume": 0.1, "hydrostatic_bulk_modulus_GPa": 192}, "ground_state": {"method": "r²SCAN+U", "program": "dft", "energy_above_hull_meV_per_atom": 39, "band_gap_eV": 3.61, "band_gap_with_spin_orbit_eV": 3.58, "magnetic_order": "ferrimagnetic"}, "notes_on_the_results": {"notes": ["With 2% less and more volume (steps of 0.02 in ln V), and the shape and atoms relaxed, in the same magnetic order, the pressure changes by +4.01 and −3.67 GPa, which is a bulk modulus of 192 GPa. Each 1% of volume changes a by 0.31% and c by 0.37%.", "The r²SCAN+U gap changes by −11 meV when squeezed and by +7 meV when stretched, so dE/d ln V is 0.43 eV and dE/dP is −2.3 meV per GPa.", "The least direct gap changes by −6 meV when squeezed and by +1 meV when stretched, so its dE/d ln V is 0.19 eV and its dE/dP is −1.0 meV per GPa. The two sides differ, so that slope is rough.", "The integral of the spin density's size, which is 0.39 μB per atom, changes by −0.20% when squeezed and by +0.19% when stretched, so d ln m/d ln V is 0.10.", "A slope of under 1 eV in the volume is within the method's error, so even its sign is unsure.", "The remaining notes are on the crystal's structure and ground state.", "Its opposed Ni moments are equal, as in an antiferromagnet, and it counts as ferrimagnetic only because no symmetry relates their sites."]}, "run_times": {"this_property": ["r²SCAN+U relaxation in a fixed cell, 5 runs (10 atoms, 7×7×7 k-mesh, spin-polarised): from 17 s (3 steps) to 24 s (5 steps) on 16 vCPUs (AMD EPYC), summing to 1.7 min.", "r²SCAN+U single point with band energies, 3 runs (10 atoms, 7×7×7 k-mesh, spin-polarised): from 11 s (bands at 42 k-points) to 17 s (bands at 56 k-points) on 16 vCPUs (AMD EPYC), summing to 43 s.", "Together these used 39 vCPU-minutes."]}}